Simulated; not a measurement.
{"formula": "BaNi2Al3", "space_group": "Cmcm", "property": "orbital make-up of the electronic states", "method": {"name": "r²SCAN, with Löwdin's projections of the states", "program": "our DFT code", "known_error": "In our tests on 61 crystals, our DFT code and VASP agreed within 0.05 eV on a centre and 1 point on a share nine times in ten, but another choice of orbitals often changes a share by 10 to 60% of itself, and typically moves a centre by 0.1 eV, or by 0.3 for an early metal's d and 0.7 for a metal's p."}, "notes": ["Our DFT code projects the states on free atoms' orbitals, made orthogonal by Löwdin's method, and our own script averages over energy, so counts and shares are approximate.", "A shell's centre is the mean energy of the middle 80% of its filled states, over all its element's atoms, and its marks are the means around their 10% and 90% points. Its count includes its share of the bonds, so a formally empty shell has one too.", "Energies are from the Fermi level, and states are counted down to −12 eV, or −17 for Ba 5p and Al 3p. A shell may have gaps between its marks, so its centre is a mean and needn't be a level. Weight in a distant band can pull a mark far out, and the centre too.", "Densities of states are of both spins, and are converged to about 5%, except beside narrow peaks and in dips. Those at the Fermi level are averaged over about 0.1 eV, so beside a steep edge they take in its tail.", "The rest of the states lies in shells that aren't named, such as most elements' outer s, or in no orbital, as between the atoms. Most metals' empty p shells aren't projected on, so their neighbours' counts and shares take in part of that weight.", "The empty d shell of Ba is projected on for the shares, and not for the counts.", "The d shell of Ba is wide enough to take in part of the neighbours' states, so its weight at the Fermi level can be too high.", "These states are calculated without spin–orbit coupling, which would split Ba 5p."], "values": {"filled_shells": {"Ba 5p": {"electrons_per_atom": 5.9, "centre_eV": -13.53, "lower_mark_eV": -14.3, "upper_mark_eV": -12.0}, "Ni 3d": {"electrons_per_atom": 8.9, "centre_eV": -2.07, "lower_mark_eV": -3.3, "upper_mark_eV": -1.0}, "Al 3p": {"electrons_per_atom": 2.5, "centre_eV": -2.94, "lower_mark_eV": -7.2, "upper_mark_eV": -0.5}}, "states_at_the_fermi_level_per_eV_per_atom": 0.45, "mean_states_per_eV_per_atom_in_ranges_from_the_fermi_level": {"−1.5 to 0 eV": 0.81, "−0.3 to 0 eV": 0.56, "0 to 0.3 eV": 0.4, "0 to 1.5 eV": 0.34}, "shares_at_the_fermi_level_percent": {"Al 3p": 37, "Ni 3d": 32, "Ba 5d": 21, "the rest": 9}, "states_at_the_fermi_level_per_eV_per_atom_of_its_element": {"Ba 5d": 0.56, "Ni 3d": 0.43, "Al 3p": 0.33}}, "structure": {"cell": {"a": 10.835, "b": 7.718, "c": 5.165}, "sites": [["Ba", "4c", 0, 0.14, 0.25], ["Ni", "8e", 0.3108, 0, 0], ["Al", "4c", 0, 0.5701, 0.25], ["Al", "8g", 0.2088, 0.7728, 0.25]], "relaxed_in": "r²SCAN", "starting_structure": "a calculated one from the Alexandria database"}, "ground_state": {"method": "r²SCAN", "program": "our DFT code", "energy_above_hull_meV_per_atom": 42, "magnetic_order": "none"}, "notes_on_the_results": {"notes": ["Within 1.5 eV of the Fermi level the density of states, per eV and atom and averaged over about 0.1 eV, is highest (1.46) at −1.30 eV. Within 1.5 eV of the Fermi level it is lowest (0.17) at the upper end of that range."]}, "run_times": {"this_property": ["Our DFT code, r²SCAN single point with density of states, 2 runs (12 atoms, 252 k-points, 1,573-point k-mesh for the density of states): 23 to 28 s each on 16 vCPUs (AMD EPYC).", "Of these, the runs added for the analysis of the shells (methods run: r²SCAN) used 7.5 vCPU-minutes.", "Of these, the runs added for the analysis of the Fermi level (methods run: r²SCAN) used 6.1 vCPU-minutes.", "A calculation may also rest on runs that weren't added for it."]}}